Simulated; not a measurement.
{"formula": "ZnS2", "space_group": "Pa-3", "property": "the gap in a hybrid made for molecules, with unscreened exchange at long range", "method": {"name": "a long-range corrected hybrid, starting from the crystal as relaxed in r²SCAN", "program": "dft", "settings": {"hybrid": "LC-wPBE"}, "run_in": "LC-ωPBE", "as_run": ["The DFT code calculated the crystal as relaxed in r²SCAN, with no atom moved, in LC-ωPBE, which has no exact exchange at short range and 100% at long range, on PBE."], "in_general": "CAM-B3LYP (Yanai et al., 2004) and LC-ωPBE (Vydrov and Scuseria, 2006) lack a crystal's screening. Spin–orbit coupling and zero-point motion are left out. Allowing for those, in our tests CAM-B3LYP's gaps were 1 to 3 eV too wide in semiconductors and main-group oxides, and LC-ωPBE's 4 to 5, reaching 5 and 7 with partly filled d shells. CAM-B3LYP was within about 1 eV in alkali halides and alkaline-earth fluorides. The DFT code gives the levels and the moments. Our own scripts find the band edges, taking levels between the k-mesh's points from a like hybrid of shorter range."}, "notes": ["The DFT code calculated the crystal as relaxed in r²SCAN, with no atom moved, in LC-ωPBE, which has no exact exchange at short range and 100% at long range, on PBE."], "structure": {"cell": {"a": 5.949}, "sites": [["Zn", "4a", 0, 0, 0], ["S", "8c", 0.3994, 0.3994, 0.3994]], "relaxed_in": "r²SCAN", "starting_structure": "a calculated one from the Materials Project"}, "values": {"band_gap_by_LC-ωPBE_in_eV": 7.39}, "notes_on_the_results": {"notes": ["Band gap (LC-ωPBE): 7.39 eV, indirect, from Γ to a point near k = (0.23, 0.23, 0.23). The least direct gap is 7.85 eV, at Γ. r²SCAN's own gap is 1.81 eV, and its least direct gap is 2.01 eV. Here k is in the reciprocal axes of the conventional cell."]}, "run_times": {"this_calculation": ["LC-ωPBE single point (12 atoms, 54 k-points): 14 s on 16 vCPUs (AMD EPYC).", "The DFT code, double-range-separated hybrid single point with band energies (12 atoms, 54 k-points, bands at 3 k-points): 45 s on 16 vCPUs (Intel Xeon).", "Together these used 16 vCPU-minutes."]}}